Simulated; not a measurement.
{"formula": "Sn", "space_group": "Fd-3m", "property": "thermal expansion", "method": {"name": "the quasi-harmonic approximation to first order (Grüneisen's relation), by finite displacements in r²SCAN", "program": "The DFT code for the forces and stresses, with our own scripts for the phonons and their sums", "known_error": "In our test of r²SCAN on 24 metals, mostly elements, the mean coefficient near 300 K was typically 10% from the measured one, and nine in ten were within 27%."}, "notes": ["The phonons are frozen waves at 6 special wavevectors, in supercells of up to 12 atoms, with the crystal pulled and pushed by up to 0.8%.", "The modes and the stiffness are kept as at 0 K, so above 300 K a real crystal's coefficient usually rises further than these do.", "The full quasi-harmonic approximation, which lets the crystal soften as it swells, is no surer than the first order. Here it takes each frequency as a straight line in the strain, which raised its value by 1 to 8% in our test on seven cubic crystals.", "In our test, a finer set of wavevectors typically moved the Grüneisen parameter of a group of modes by under 0.1, but by up to 0.4, and its mean frequency by up to 6%.", "Left out are defects, melting and other changes of phase, and any anharmonicity beyond the modes' shift with strain.", "The electrons are smeared by 0.25 eV, which weakens any anomaly that comes from the Fermi surface.", "A mean coefficient is over the directions, and at one temperature unless a range is named. The bulk moduli are Reuss's bound. Those at 0 and 300 K are the static lattice's at those temperatures' volumes, so they have only the softening that comes from swelling. The modes are grouped by frequency, and their Grüneisen parameters are weighted by heat capacity. Those, the thermal pressures and any compliances are at the volume of 0 K with zero-point motion, and the mean coefficient is the thermal pressure over three times the modulus there.", "The values leave out spin–orbit coupling."], "caution": "The crystal's structure or ground state is in some doubt; see the notes after the results.", "structure": {"origin_choice": 2, "cell": {"a": 6.566}, "sites": [["Sn", "8a", 0.125, 0.125, 0.125]], "relaxed_in": "r²SCAN", "starting_structure": "a measured one from the Crystallography Open Database"}, "values": {"mean_linear_expansion_at_300_K_1e-6_per_K": 6.3, "mean_linear_expansion_by_temperature_1e-6_per_K": {"100 K": 3.8, "200 K": 5.8, "300 K": 6.3, "400 K": 6.5, "500 K": 6.6, "700 K": 6.7, "1000 K": 6.8, "1300 K": 6.9}, "mean_linear_expansion_from_300_to_1000_K_1e-6_per_K": 6.6, "fully_quasi_harmonic_expansion_at_300_K_1e-6_per_K": 6.5, "electrons_part_of_expansion_1e-6_per_K": 0.1, "mean_gruneisen_parameter_at_300_K": 0.7, "mean_frequency_by_third_of_the_modes_cm-1": {"lowest": 47, "middle": 134, "highest": 181}, "gruneisen_parameter_by_third_of_the_modes": {"lowest": -0.5, "middle": 1.2, "highest": 1.4}, "part_of_mean_expansion_by_third_of_the_modes_1e-6_per_K": {"lowest": -1.7, "middle": 3.7, "highest": 4.2}, "thermal_pressure_at_300_K_MPa_per_K": 0.79, "zero_point_swelling_percent_of_volume": 0.27, "volume_at_300_K_Å3_per_atom": 35.62, "density_at_300_K_g_per_cm3": 5.53, "static_bulk_modulus_GPa": 43, "bulk_modulus_at_0_K_GPa": 42, "bulk_modulus_at_300_K_GPa": 42, "heat_capacity_at_constant_pressure_at_300_K_J_per_K_mol_atoms": 24.2, "specific_heat_at_300_K_J_per_g_K": 0.204}, "measured": ["The measured heat capacity is 25.8 J/(K·mol of atoms), at 298.15 K (quoted by the CRC Handbook of Chemistry and Physics, 2000).", "The measured linear thermal expansion is 4.7 × 10⁻⁶/K, from −130 °C to room temperature, by x-ray diffraction, on a powder (Thewlis and Davey, Nature, 1954).", "Measured on Sn (I41/amd): Grüneisen parameter 2.25 (298 K, from compiled expansion).", "Measured on Sn (I41/amd): Grüneisen parameter 2.11 (293 K).", "Measured: bulk modulus 42.5 GPa (semiconducting form).", "Measured: bulk modulus 43 GPa (diamond cubic (alpha)).", "Measured: density 5.77 g/cm³ (α (gray), 293 K).", "Measured: density 5.8 g/cm³ (grey, cubic, 298 K).", "Measured: density 5.769 g/cm³ (gray, cubic, 298 K).", "Measured: heat capacity 25.9 J/(K·mol of atoms) (grey, 298 K).", "Measured: heat capacity 25.7 J/(mol K) (α, 298 K).", "Measured: linear thermal expansion coefficient 5.4 10⁻⁶/K (α, diamond).", "Measured: linear thermal expansion coefficient 5.3 10⁻⁶/K (α).", "Measured: volume 34.19 Å³/atom (diffraction)."], "ground_state": {"method": "r²SCAN", "program": "dft", "energy_above_hull_meV_per_atom": 0, "magnetic_order": "none"}, "notes_on_the_results": {"notes": ["The wavevectors were chosen by the learned potentials PET-OMAD and PET-MAD, which give 4.5 and 4.3 × 10⁻⁶/K for the mean coefficient, on structures that the potentials relaxed and DFT didn't. In our tests such a set typically missed a denser one's mean coefficient by 1%, and one time in ten by 4%.", "Modes with a negative Grüneisen parameter, which stiffen as the crystal swells, take 1.9 × 10⁻⁶/K from the mean coefficient, which is 23% of what the rest adds. They lie at 43 cm⁻¹ on average.", "In DFT the crystal passes our test of stability at the wavevectors that give these numbers, near the volume that zero-point motion gives it. It is stable throughout the zone in the learned potentials PET-OMAD, PET-MAD and PET-OMat, on structures that the potentials relaxed and DFT didn't.", "A separate calculation of its harmonic spectrum, by frozen waves, found no imaginary mode at its own wavevectors.", "The remaining notes are on the crystal's structure and ground state.", "The ground state's bands, in r²SCAN, touch or overlap only slightly, and that functional can close a real gap."]}, "run_times": {"this_property": ["The learned potential PET-OMAD, relaxation, and quasi-harmonic phonons in supercells (2-atom unit cell): 25 s on 4 vCPUs (AMD EPYC).", "The learned potential PET-MAD, relaxation, and quasi-harmonic phonons in supercells (2-atom unit cell): 33 s on 4 vCPUs (AMD EPYC).", "The learned potential PET-OMat, relaxation, and quasi-harmonic phonons in supercells (2-atom unit cell): 25 s on 4 vCPUs (AMD EPYC).", "r²SCAN single point, 8 runs: from 5 s (2 atoms, 15×15×15 k-mesh) to 28 s (4 atoms, 196 k-points) on 4 vCPUs (Intel Xeon), summing to 87 s.", "r²SCAN single point, 18 runs (12 atoms): from 16 s (64 k-points, 532 eV cutoff) to 62 s (72 k-points) on 16 vCPUs (Intel Xeon), summing to 9.1 min.", "Together these used 2.6 vCPU-hours."]}}